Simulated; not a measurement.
{"formula": "BaCaZr2O6", "space_group": "Imm2", "property": "dielectric response", "method": {"name": "r²SCAN perturbation theory, at 0 K", "program": "dft"}, "notes": ["The indices and the reflectance, at normal incidence, hold well below the gap and above the vibrations, and the polarisability is by Clausius and Mossotti's relation. A single permittivity is a mean over directions, and the single index and the reflectance follow from the mean electronic permittivity. The principal indices are listed lowest first, and the birefringence is their spread.", "Tensors have x along a and y in the plane of a and b, and a Born tensor is that of the atom at its site's listed position, with a row for each direction of the field. An element's sites are numbered in the structure's order.", "The listed frequencies are harmonic, at Γ and transverse, with each degenerate set given once, and a negative one is imaginary. Stability away from Γ wasn't calculated.", "The remaining notes are on the crystal's structure and ground state.", "The gap in r²SCAN is typically 20 to 30% too narrow, by our tests."], "caution": "Some of these results are doubtful; see the notes after them.", "structure": {"cell": {"a": 5.873, "b": 8.176, "c": 5.823}, "sites": [["Ba", "2a", 0, 0, 0], ["Ca", "2b", 0, 0.5, 0.0279], ["Zr", "4d", 0, 0.2506, 0.5037], ["O", "2a", 0, 0, 0.4438], ["O", "2b", 0, 0.5, 0.6095], ["O", "8e", 0.2332, 0.2955, 0.2328]], "relaxed_in": "r²SCAN", "starting_structure": "a calculated one from the Materials Project"}, "values": {"static_permittivity": null, "electronic_permittivity": 4.39, "ionic_permittivity": null, "refractive_index": 2.09, "principal_refractive_indices": [2.094, 2.096, 2.096], "birefringence": 0.002, "reflectance_below_the_gap": 0.125, "electronic_polarisability_Å3_per_formula_unit": 17.7, "static_permittivity_tensor": null, "electronic_permittivity_tensor": [[4.39, 0, 0], [0, 4.39, 0], [0, 0, 4.38]], "born_charges_e": [{"site": "Ba", "mean": 2.65, "tensor": [[2.56, 0, 0], [0, 2.49, 0], [0, 0, 2.9]]}, {"site": "Ca", "mean": 2.46, "tensor": [[2.5, 0, 0], [0, 2.44, 0], [0, 0, 2.46]]}, {"site": "Zr", "mean": 5.83, "tensor": [[5.81, 0, 0], [0, 5.95, 0.27], [0, -0.48, 5.74]]}, {"site": "O1", "mean": -2.87, "tensor": [[-1.64, 0, 0], [0, -4.75, 0], [0, 0, -2.23]]}, {"site": "O2", "mean": -2.75, "tensor": [[-1.91, 0, 0], [0, -4.34, 0], [0, 0, -2.0]]}, {"site": "O3", "mean": -2.79, "tensor": [[-3.28, -0.03, 1.3], [-0.09, -1.94, -0.01], [1.27, -0.1, -3.15]]}], "infrared_active_frequencies_cm-1": [-69, 131, 137, 154, 168, 175, 201, 205, 217, 232, 237, 261, 295, 310, 323, 379, 395, 410, 473, 481, 517, 535, 783], "permittivity_that_each_adds": null, "other_optical_frequencies_cm-1": [120, 237, 299, 529], "highest_polar_longitudinal_frequency_cm-1": 787}, "ground_state": {"method": "r²SCAN", "program": "dft", "energy_above_hull_meV_per_atom": 44, "magnetic_order": "none"}, "notes_on_the_results": {"notes": ["The static permittivity is too unsure to count as a result. A vibration at Γ is imaginary, at 69i cm⁻¹, so in r²SCAN the crystal would distort, unless zero-point motion or heat holds it. The ions' response holds only at a minimum. Moving the atoms along the vibration at 69i cm⁻¹ would lower the space group to Cm. From the electrons and the real vibrations alone, the static permittivity would be 26.3 along a, 34.5 along b and 25.4 along c, with a mean of 28.7. That leaves out a polar vibration that came out imaginary or at zero, so a real crystal's value may be far higher for a field along that vibration's dipole.", "The lowest optical vibration's kinetic energy is 62% O and 38% Ca, and the highest one's 100% O.", "By site, the lowest vibration's kinetic energy is 51% O1, 38% Ca and 11% O3.", "The remaining notes are on the crystal's structure and ground state.", "Learned potentials relaxed some other structures of this formula and put them higher, and DFT didn't calculate them, so one may still be lower."], "on_the_method": {"known_error": "In our tests against measurements, in r²SCAN, electronic permittivities under 5, in transition metals' compounds, were typically 10% off (4 crystals)."}}, "run_times": {"this_property": ["r²SCAN DFPT Γ-point phonons, permittivity and Born charges with their ground state (10 atoms, 4×4×4 k-mesh, further k-points of its own for the field's response): 1.7 min on 4 vCPUs (Intel Xeon Platinum 8175M)."]}}